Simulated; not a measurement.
{"material": "amorphous Ti₆₀Al₁₆Te₂₄ oxide", "family": "optical oxide films and glasses", "design": {"base": "Ti", "second": "Al", "second_percent": 16, "third": "Te", "third_percent": 24, "fourth": null, "fourth_percent": 0}, "nominal_atomic_percent": {"Al": 5.48, "O": 65.75, "Te": 8.22, "Ti": 20.55}, "method": "One cell of this glass, which learned potentials quenched from the melt and DFT then relaxed. One cell's values scatter about the glass's. Springs kept the hot anions from pairing. So fast a quench leaves more disorder than a real glass has, and the composition may really crystallise or unmix. VASP then calculated the cells in r²SCAN+rVV10 at one k-point, without spin. A cell counts as relaxed if no force is over 0.15 eV/Å. A learned potential proposes how the ions follow a strain or a field, and directions in which it slides are pinned. That can leave one cell's modulus a fifth too high. The moduli are Voigt's averages, an upper bound. Neighbours are counted within 1.32 times the cation's usual distance to its three nearest anions, and their means are over the cations. The mean bond length averages each kind of bond's median. The formation energy is from the elements' crystals and molecules, whose runs had their own cutoff and k-meshes, with no correction. The electrons' responses are plain r²SCAN's. The spectrum is of independent electrons on a finer mesh, with the empty bands raised by HSE06's shift. Tauc's line is fitted where α is 30,000 to 200,000 per cm, and no gap is given where it ends well below the cells' lowest transitions. The index is at 633 nm, from ε∞ in a finite field, with that spectrum's dispersion.", "check_against_measurements": {"summary": "Against measurements on dense films and bulk glasses of oxides and oxynitrides, this method's mean error, and its root-mean-square error in a change, were: density 1% low and 5% (45 cases); Young's modulus 18% low and 21% (29 cases); index 1% high and 3% (34 cases); dielectric constant κ 3% low and 37% (76 cases); Tauc gap 13% low and 23% (31 cases, and 1 with no value). Over amorphous materials of all sorts, they were 1% high and 2% for 50 bond lengths, and 1% high and 13% for 53 coordination numbers. No formation energy or thermal conductivity was compared.", "properties": {"density": {"bar": "met", "least_change_taken_as_resolved": "12%"}, "Young's modulus": {"bar": "missed, with an error in a change of 21% (23% among films), against a bar of 11% and 64% for predicting no change", "least_change_taken_as_resolved": "26%"}, "refractive index": {"bar": "missed, with an error in a change of 4.1% among films, against a bar of 3.5% and 19% for predicting no change", "least_change_taken_as_resolved": "7%"}, "dielectric constant κ": {"bar": "missed, with an error in a change of 37% (45% among films), against a bar of 15% and 90% for predicting no change", "least_change_taken_as_resolved": "57%"}, "Tauc gap": {"bar": "missed, with an error in a change of 23%, against a bar of 9% and 39% for predicting no change", "least_change_taken_as_resolved": "26%"}, "mean bond length": {"bar": "missed, with an error in a change of 2.7% among films, against a bar of 2% and 22% for predicting no change", "least_change_taken_as_resolved": "4%"}, "mean coordination number": {"bar": "missed, with an error in a change of 13% (15% among films), against a bar of 10% and 69% for predicting no change", "least_change_taken_as_resolved": "17%"}}}, "atoms_in_the_cell": {"Al": 6, "O": 67, "Te": 8, "Ti": 21}, "density_g_per_cm3": 4.077, "youngs_modulus_gpa": 73.09, "mean_coordination": 4.914, "mean_bond_length_angstrom": 1.907, "formation_energy_ev_per_atom": -2.76, "static_dielectric_constant": 24.32, "refractive_index": 2.188, "tauc_gap_ev": 3.582, "bulk_modulus_gpa": 59.154, "shear_modulus_gpa": 28.24, "electronic_dielectric_constant": 4.523, "hse06_gap_between_levels_at_gamma_ev": 3.595, "failures": [], "structure_from_the_learned_potential": {"cubic_cell_side_angstrom": 10.951, "positions_angstrom": {"Al": [[8.521, 3.928, 9.557], [2.482, 6.023, 2.38], [0.526, 10.001, 6.643], [4.975, 4.692, 1.244], [2.037, 3.626, 0.644], [2.719, 4.257, 8.466]], "O": [[1.867, 0.154, 3.436], [7.198, 10.931, 8.462], [0.19, 9.448, 5.041], [0.15, 9.034, 10.306], [4.108, 0.613, 1.925], [9.349, 1.234, 8.173], [3.34, 2.866, 5.113], [2.844, 2.079, 0.229], [0.722, 0.775, 9.447], [8.323, 7.882, 9.017], [5.742, 7.107, 9.19], [7.212, 4.948, 10.081], [3.464, 4.989, 3.798], [7.293, 7.511, 2.078], [10.164, 9.561, 7.701], [6.482, 1.202, 10.834], [7.425, 2.84, 8.624], [9.872, 7.482, 2.333], [4.349, 4.862, 8.464], [5.362, 6.38, 0.946], [1.772, 4.323, 9.929], [1.692, 10.271, 0.861], [6.72, 4.952, 7.573], [6.568, 7.505, 6.422], [9.177, 3.952, 6.467], [10.014, 4.477, 8.91], [0.168, 1.432, 1.173], [0.675, 0.783, 6.621], [1.937, 9.095, 7.199], [0.495, 3.606, 5.094], [4.81, 2.191, 8.787], [3.759, 7.217, 7.087], [4.235, 10.826, 10.161], [8.973, 2.638, 10.691], [0.993, 5.339, 3.086], [6.446, 10.238, 5.972], [8.978, 4.832, 1.555], [0.313, 4.069, 0.988], [4.86, 5.471, 5.7], [4.318, 8.787, 5.178], [6.13, 10.055, 3.329], [9.146, 10.897, 10.693], [10.422, 6.411, 10.681], [7.713, 1.643, 6.038], [10.385, 10.066, 2.511], [1.908, 7.117, 9.386], [5.98, 4.355, 2.661], [1.443, 6.993, 1.243], [5.591, 2.077, 3.737], [2.027, 2.733, 2.543], [1.614, 5.249, 7.549], [3.624, 8.402, 10.95], [5.185, 3.566, 10.875], [5.456, 2.976, 6.352], [9.218, 5.243, 4.009], [6.443, 8.917, 10.867], [3.203, 4.829, 1.256], [3.417, 7.372, 3.001], [2.488, 2.677, 7.757], [5.685, 7.192, 3.914], [10.871, 6.976, 7.917], [4.879, 9.325, 8.108], [1.995, 6.897, 5.365], [8.7, 2.655, 2.747], [7.043, 4.09, 4.837], [8.256, 8.707, 4.338], [3.688, 0.333, 6.519]], "Te": [[0.987, 9.409, 3.354], [8.589, 8.933, 2.464], [7.221, 7.062, 10.412], [0.168, 1.921, 8.008], [5.311, 7.904, 2.133], [8.095, 10.906, 6.79], [4.783, 0.391, 3.724], [10.326, 5.091, 5.504]], "Ti": [[10.065, 8.28, 8.905], [6.486, 8.657, 5.018], [5.768, 3.863, 9.117], [7.391, 3.371, 6.524], [5.098, 3.838, 4.564], [1.912, 7.056, 7.183], [10.946, 10.899, 10.912], [1.828, 8.146, 10.837], [3.9, 2.062, 6.841], [9.877, 2.874, 1.303], [3.762, 9.465, 6.794], [10.567, 5.934, 1.601], [4.918, 9.145, 9.915], [7.895, 4.225, 3.053], [3.851, 6.85, 4.903], [5.562, 6.334, 7.388], [2.228, 0.888, 1.688], [2.019, 3.74, 4.01], [4.65, 1.54, 10.539], [7.93, 1.046, 9.812], [0.397, 5.585, 9.312]]}}, "structure_relaxed_by_dft": {"cubic_cell_side_angstrom": 10.991, "positions_angstrom": {"Al": [[8.618, 3.931, 9.558], [2.482, 6.102, 2.352], [0.557, 10.09, 6.618], [4.987, 4.755, 1.276], [2.051, 3.693, 0.656], [2.821, 4.304, 8.554]], "O": [[1.886, 0.26, 3.409], [7.133, 10.979, 8.605], [0.086, 9.77, 4.972], [10.917, 9.011, 10.67], [4.137, 0.679, 1.895], [9.386, 1.139, 8.372], [3.339, 2.93, 5.079], [2.832, 2.141, 0.188], [0.651, 0.47, 9.722], [8.549, 7.945, 9.088], [5.913, 7.121, 9.123], [7.333, 4.989, 10.057], [3.453, 5.07, 3.791], [7.291, 7.554, 2.064], [10.424, 9.517, 7.81], [6.502, 1.293, 10.944], [7.477, 2.842, 8.68], [9.893, 7.485, 2.347], [4.44, 4.925, 8.523], [5.355, 6.435, 0.962], [1.844, 4.453, 9.99], [1.789, 10.268, 0.91], [6.754, 4.91, 7.544], [6.571, 7.483, 6.397], [9.199, 3.837, 6.478], [10.13, 4.399, 8.88], [0.19, 1.478, 1.237], [0.724, 0.805, 6.876], [2.0, 9.145, 6.968], [0.483, 3.641, 5.047], [4.873, 2.273, 8.874], [3.77, 7.193, 7.041], [4.275, 10.924, 10.228], [9.036, 2.673, 10.737], [1.0, 5.378, 3.033], [6.43, 10.202, 6.082], [9.021, 4.845, 1.602], [0.313, 4.088, 0.97], [4.903, 5.455, 5.672], [4.362, 8.798, 5.156], [6.158, 10.122, 3.345], [9.047, 0.009, 10.959], [10.446, 6.32, 10.688], [7.727, 1.53, 6.193], [10.53, 10.122, 2.332], [1.495, 7.555, 9.331], [5.972, 4.389, 2.708], [1.455, 7.05, 1.187], [5.589, 2.064, 3.735], [2.074, 2.802, 2.501], [1.76, 5.352, 7.656], [3.609, 8.389, 10.834], [5.24, 3.637, 10.953], [5.462, 2.957, 6.353], [9.214, 5.21, 4.075], [6.508, 8.948, 10.827], [3.219, 4.888, 1.263], [3.428, 7.445, 2.976], [2.559, 2.758, 7.806], [5.686, 7.207, 3.875], [10.83, 6.828, 7.811], [4.816, 9.311, 8.153], [1.988, 6.886, 5.318], [8.713, 2.65, 2.747], [7.079, 3.995, 4.844], [8.248, 8.667, 4.367], [3.729, 0.366, 6.493]], "Te": [[1.014, 9.568, 3.363], [8.583, 8.877, 2.503], [7.346, 7.167, 10.365], [0.19, 1.731, 8.399], [5.293, 7.941, 2.114], [8.032, 10.842, 6.953], [4.784, 0.385, 3.687], [10.302, 5.042, 5.57]], "Ti": [[10.366, 8.223, 8.987], [6.475, 8.646, 5.039], [5.863, 3.917, 9.194], [7.396, 3.303, 6.553], [5.13, 3.833, 4.535], [1.917, 7.116, 7.105], [10.792, 10.796, 0.296], [1.785, 8.349, 10.956], [3.856, 2.137, 6.757], [9.926, 2.887, 1.326], [3.821, 9.553, 6.74], [10.602, 5.935, 1.532], [4.934, 9.269, 9.943], [7.923, 4.218, 3.075], [3.88, 6.824, 4.891], [5.586, 6.305, 7.403], [2.253, 0.935, 1.621], [1.991, 3.825, 3.958], [4.688, 1.628, 10.586], [7.939, 1.08, 9.924], [0.406, 5.578, 9.247]]}}, "run_times": ["melt and quench on the learned potential PET-MAD-S 1.6 (with VASP's single points, to correct its pressure), 6 runs (97 to 102 atoms): 6,753 to 7,272 s each on 4 vCPUs (AMD EPYC).", "r²SCAN+rVV10 relaxation in VASP, 6 runs (97 to 102 atoms): 565 to 4,329 s each on 16 vCPUs (AMD EPYC).", "r²SCAN response to a field in VASP, 4 runs (97 to 102 atoms): 1,241 to 2,219 s each on 16 vCPUs (AMD EPYC, Intel Xeon).", "r²SCAN+rVV10 force constants in VASP, 4 runs (97 to 102 atoms): 822 to 1,097 s each on 16 vCPUs (AMD EPYC, Intel Xeon).", "r²SCAN+rVV10 elastic constants in VASP, 6 runs (97 to 102 atoms): 1,127 to 2,126 s each on 16 vCPUs (AMD EPYC).", "HSE06 levels in VASP, 4 runs (97 to 102 atoms): 201 to 285 s each on 16 vCPUs (AMD EPYC, Intel Xeon).", "r²SCAN optical spectrum in VASP, 4 runs (97 to 102 atoms): 540 to 2,304 s each on 16 vCPUs (AMD EPYC, Intel Xeon)."]}